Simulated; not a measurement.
{"property": "formation energy and charge levels of a defect in a 2D semiconductor or insulator", "host": "monolayer PtS₂ (1T)", "formula": "PtS2", "defect": "Zn on a site of Pt", "symbol": "Zn_Pt", "series": ["Atoms on a site of Pt, in monolayer PtS₂, with what is put in changing", "Monolayers with Zn on the site of a cation, with the host changing"], "method": "Plane-wave PAW DFT in our DFT code, on a free-standing monolayer that repeats only in its plane, with no symmetry and no vibrations. r²SCAN+rVV10 made 70 rough relaxations in a cell of 36 sites at one k-point, from different sites, remade bonds, random moves and net spins, and from the lowest neutral shapes among 120 relaxations in a learned potential. The search had no starts from the learned potential PET-MAD. In 3,051 other cases its starts gave a neutral form over 0.1 eV (4% of a typical gap) below the other first starts' in 1.0%, and such a form of another defect in 2.4%. That test covered only neutral states. r²SCAN+rVV10 relaxed the lowest few at each charge in the main cell of 75 sites at Γ, and HSE06, which has no dispersion here, relaxed the lowest few of those, and each charge's shape at the next. r²SCAN+rVV10 also tried HSE06's lowest. rev-vdW-DF2 relaxed only r²SCAN+rVV10's lowest, or failing that HSE06's. Each of these three functionals has its own lattice, which is held. Forces were brought under 0.025 eV/Å. The charges from −2 to +2 were tried. The screened hybrid is a single point on HSE06's structure. It is r²SCAN with a share of exact exchange that follows the sheet's calculated screening, from 7% at short range to 100% at long range. Spin–orbit coupling is only in the values that name it, which are single points with any moment along the normal. Each listed charge's lowest state in the main cell was tested by our DFT code's search for lower electronic states. A charged cell is corrected to a lone defect by our own form of the dielectric-slab correction (after Komsa and others, Phys. Rev. X 4, 031044), with r²SCAN+rVV10's static polarisabilities and the far atoms' potentials.", "lab_check_and_known_error": "This kind missed its lab check for levels, sites and ionisation energies, and passed it for the type of doping. The levels were measured by tunnelling in Mo and W dichalcogenides on substrates, while these sheets are free, and are themselves uncertain by 0.1 to 0.35 eV. With spin–orbit shifts added, HSE06's one-electron levels missed 21 measured depths by 0.30 eV on average (14% of the gap, against a mark of 10%), mostly by being shallower, and ordered 87% of clearly different pairs rightly. Its charge transition levels missed 12 by 0.29 eV (15%), the screened hybrid's by 0.27 (14%), and both ordered only 55% rightly. HSE06 had the measured type of doping in 24 of 26 cases, and the site, shape or spin in 10 of 14, some of them measured on thicker crystals, and two hosts' ionisation energies missed by 3% on average. Before doubtful measurements were set aside those were 25 of 29, 10 of 15 and, for three hosts, 6%. No formation energy was checked against a measurement. In r²SCAN+rVV10, and mostly in Mo and W dichalcogenides, a cell about twice as large moved formation energies and levels by 0.02 eV on average (under 1% of the mean energy or gap), though a shallow carrier's can move by 0.2. In that functional VASP repeated 49 formation energies to 0.02 eV on average (0.7% of their mean size), and 99 levels to under 0.01 eV (0.3% of the gap). In 59 cases from across this kind, a search with three times the starts found an HSE06 state that was over 0.1 eV lower (4% of a typical gap) at 10 of 195 charges, by up to 0.85 eV, though at none in a Mo or W dichalcogenide.", "definitions": "A defect counts as named while its guests stay near their sites and no other atom leaves its own by most of a bond. Other defects of the same atoms, such as swaps, weren't searched in full. Charge transition levels are thermodynamic, between the lowest shapes and spins found at each charge, and include the weakly screened energy of charging a sheet in vacuum. Of the band gaps, only the screened hybrid's and G₀W₀'s have that energy too, so a level just beyond another method's edge (a negative depth) can be inside a free sheet's gap. The screened hybrid's depths can be a few tenths of an eV too large, as its gap is mostly wider than G₀W₀'s and lacks spin–orbit coupling. A substrate or a dielectric would narrow the gap, and make donors and acceptors shallower. A carrier spreads over the cell if its mean weight on the outer half of the atoms is over 60% of that on all. A charge that is only such a carrier isn't counted, and a method that doesn't hold a charge has no value for its levels. A defect that is positive at mid-gap acts as a donor, and one that is negative as an acceptor, while a neutral one may still be a deep trap. There two charges are given where a level lies within 0.1 eV, and a neutral defect's spread carrier counts as given up. The screening length is 2π times the in-plane polarisability. One-electron levels are Kohn–Sham eigenvalues above that method's valence band, aligned by the far atoms with no charge correction. They're among the ten bands on either side of the last filled one, less those that spread over the cell. Without spin or spin–orbit coupling each holds two electrons. HSE06's solid reservoirs have r²SCAN+rVV10's cells, which are scaled to its own minimum unless they hold layers, chains or molecules. In a limit that is rich in one of the host's elements, the monolayer sets the other's, and no further compound is considered. A method in which the monolayer is unstable against its elements has no such limits. Heights count from the bent sheet, and nearest atoms are in Å from the defect's middle, with z along the normal. Moments are Hirshfeld's. A small v is a vacancy.", "notes": ["HSE06 suits metals poorly, so its formation energies that rest on metallic Pt are less sure, though the levels don't rest on that. In HSE06, r²SCAN+rVV10 and rev-vdW-DF2 that metal has a cohesion of about 4.9, 6.1 and 5.9 eV an atom.", "Zn_Pt(+2) fits the model of its charge poorly, so its correction is less sure.", "Zn_Pt(+1) has another spin within 0.05 eV in HSE06, so its spin is undecided.", "Zn_Pt(+1) has opposed moments in HSE06, which favours them, so it may be a broken-symmetry stand-in for the true spin state. Its largest moment is 0.7 μB there, and 0.6 in r²SCAN+rVV10.", "Zn_Pt(0) is counted, in r²SCAN+rVV10 and the runs that start from it, with another shape. There: One Zn lies on a site of Pt, with 6 S at 2.44 Å.", "Zn_Pt(0) has another spin within 0.05 eV in HSE06, so its spin is undecided."], "host_values": {"lattice_constants_Å": {"HSE06": [3.525], "r²SCAN+rVV10": [3.524], "rev-vdW-DF2": [3.551]}, "bonds_in_HSE06_Å": {"Pt–S": [2.38]}, "band_gap_eV": {"HSE06": 2.69, "screened hybrid": 3.16, "r²SCAN+rVV10": 2.06, "rev-vdW-DF2": 1.76, "r²SCAN+rVV10 with spin–orbit coupling": 2.02, "G₀W₀ from r²SCAN, on HSE06's structure": 3.03}, "valence_band_from_the_vacuum_eV": {"HSE06": -7.02, "screened hybrid": -7.26, "r²SCAN+rVV10": -6.68, "rev-vdW-DF2": -6.56, "r²SCAN+rVV10 with spin–orbit coupling": -6.6}, "static_screening_length_in_r²SCAN+rVV10_Å": 37.1, "carriers_trapped_by_the_perfect_sheet": {"about": "In the same cells and methods, the sheet with no defect was searched for a pair of holes or of electrons that traps itself, from joined atoms and broken bonds, and in HSE06 for a single carrier, from a few distortions. A positive depth means that they are lower trapped than in the band, and a negative one that the state is metastable. No barrier to trapping was calculated, and none of this was checked against a measurement.", "states": [{"carriers": "an electron", "structure_in_HSE06": "No bond is made or broken. The largest moment is 0.37 μB, on Pt.", "transition": "(0/-1)", "below_the_conduction_band_eV": {"HSE06": -0.29, "screened hybrid": 0.0}}, {"carriers": "a hole", "structure_in_HSE06": "No bond is made or broken. The largest moment is 0.27 μB, on S.", "transition": "(+1/0)", "above_the_valence_band_eV": {"HSE06": -0.38}}]}, "formation_energy_eV_per_formula_unit": {"HSE06": -1.43, "r²SCAN+rVV10": -1.1, "rev-vdW-DF2": -0.99}}, "formation_energy_when_neutral_eV": {"caution": "Some of these results are doubtful; see the notes after them.", "from hcp Zn and fcc Pt": {"HSE06": 2.14, "r²SCAN+rVV10": 1.58, "rev-vdW-DF2": 1.52}, "on the two limits": "They are lower bounds, since a guest's own compounds with the host's elements may form first, which can raise them by several eV.", "Pt-rich, with Zn from hcp Zn": {"HSE06": 2.14, "r²SCAN+rVV10": 1.58, "rev-vdW-DF2": 1.52}, "S-rich, with Zn from hcp Zn": {"HSE06": 0.7, "r²SCAN+rVV10": 0.48, "rev-vdW-DF2": 0.52}, "notes_on_the_results": {"caution": ["At the charge 0, r²SCAN+rVV10 has another shape or spin than HSE06, and rev-vdW-DF2 starts from that."]}}, "charge_with_the_Fermi_level_at_mid_gap": {"HSE06": "0 or -1", "screened hybrid": "0 or -1", "r²SCAN+rVV10": "0 or -1", "rev-vdW-DF2": "0 or -1"}, "charges_stable_within_the_gap": {"HSE06": [1, 0, -1, -2], "screened hybrid": [1, 0, -1, -2]}, "charge_transition_levels": [{"transition": "(+2/+1)", "caution": "Some of these results are doubtful; see the notes after them.", "from_the_vacuum_eV": {"HSE06": -7.44, "screened hybrid": -7.68, "r²SCAN+rVV10": -7.76}, "above_the_valence_band_eV": {"HSE06": -0.42, "screened hybrid": -0.42, "r²SCAN+rVV10": -1.08}, "below_the_conduction_band_eV": {"HSE06": 3.11, "screened hybrid": 3.58, "r²SCAN+rVV10": 3.15}, "notes_on_the_results": {"caution": ["In HSE06 the perfect sheet's own level for trapped holes is deeper than this one or within 0.2 eV of it, so in this step the defect holds them little better, if at all. At the charge +2 the same atoms were 1.2 eV lower as another defect, in r²SCAN+rVV10's rough search, which isn't counted."]}}, {"transition": "(+1/0)", "caution": "Some of these results are doubtful; see the notes after them.", "from_the_vacuum_eV": {"HSE06": -6.86, "screened hybrid": -6.88, "r²SCAN+rVV10": -6.92, "rev-vdW-DF2": -6.85, "r²SCAN+rVV10 with spin–orbit coupling": -6.89}, "above_the_valence_band_eV": {"HSE06": 0.16, "screened hybrid": 0.39, "r²SCAN+rVV10": -0.24, "rev-vdW-DF2": -0.29, "r²SCAN+rVV10 with spin–orbit coupling": -0.29}, "below_the_conduction_band_eV": {"HSE06": 2.53, "screened hybrid": 2.77, "r²SCAN+rVV10": 2.3, "rev-vdW-DF2": 2.05, "r²SCAN+rVV10 with spin–orbit coupling": 2.31}, "notes_on_the_results": {"caution": ["At the charge 0, r²SCAN+rVV10 has another shape or spin than HSE06, and rev-vdW-DF2 starts from that."]}}, {"transition": "(0/-1)", "caution": "Some of these results are doubtful; see the notes after them.", "from_the_vacuum_eV": {"HSE06": -5.77, "screened hybrid": -5.78, "r²SCAN+rVV10": -5.69, "rev-vdW-DF2": -5.69, "r²SCAN+rVV10 with spin–orbit coupling": -5.69}, "above_the_valence_band_eV": {"HSE06": 1.25, "screened hybrid": 1.48, "r²SCAN+rVV10": 0.99, "rev-vdW-DF2": 0.87, "r²SCAN+rVV10 with spin–orbit coupling": 0.91}, "below_the_conduction_band_eV": {"HSE06": 1.44, "screened hybrid": 1.68, "r²SCAN+rVV10": 1.08, "rev-vdW-DF2": 0.89, "r²SCAN+rVV10 with spin–orbit coupling": 1.11}, "notes_on_the_results": {"caution": ["At the charge 0, r²SCAN+rVV10 has another shape or spin than HSE06, and rev-vdW-DF2 starts from that."]}}, {"transition": "(-1/-2)", "from_the_vacuum_eV": {"HSE06": -4.85, "screened hybrid": -4.77, "r²SCAN+rVV10": -4.64, "rev-vdW-DF2": -4.64, "r²SCAN+rVV10 with spin–orbit coupling": -4.64}, "above_the_valence_band_eV": {"HSE06": 2.16, "screened hybrid": 2.5, "r²SCAN+rVV10": 2.04, "rev-vdW-DF2": 1.93, "r²SCAN+rVV10 with spin–orbit coupling": 1.96}, "below_the_conduction_band_eV": {"HSE06": 0.53, "screened hybrid": 0.67, "r²SCAN+rVV10": 0.03, "rev-vdW-DF2": -0.17, "r²SCAN+rVV10 with spin–orbit coupling": 0.06}}], "agreement_of_the_methods": "HSE06, r²SCAN+rVV10 and rev-vdW-DF2 agree on the sign of the formation energy from the elements, and span 0.62 eV, or 29% of the largest. HSE06, screened hybrid, r²SCAN+rVV10 and rev-vdW-DF2 agree on its charge at mid-gap, though a level lies close to there. From the vacuum, the 3 functionals' (+2/+1) levels span 0.32 eV, or 12% of HSE06's gap. From the vacuum, the 4 functionals' (+1/0) levels span 0.07 eV, or 3% of HSE06's gap. From the vacuum, the 4 functionals' (0/-1) levels span 0.09 eV, or 3% of HSE06's gap. From the vacuum, the 4 functionals' (-1/-2) levels span 0.21 eV, or 8% of HSE06's gap.", "states": [{"charge": 2, "method": "HSE06", "net_spin_μB": 0, "structure": "One Zn lies 0.95 Å along the normal and 0.71 Å sideways from a site of Pt, with 4 S at 2.25 (×2), 2.38 and 2.46 Å and 1 Pt at 3.08 Å. From it, that site's other neighbours are 2 S at 3.12 and 4.11 Å. Of the host's atoms, these have drawn together: S–S from 3.53 to 2.09 Å and S–S from 3.19 to 2.13 Å. Of the host's atoms, these have drawn apart: Pt–S from 2.38 to 3.32 Å. The sheet bends by 0.3 Å across the cell.", "Bader_charges_e": ["Zn +0.95"], "one_electron_levels_in_the_gap_eV": {"HSE06": ["0.18: filled, 79% on S, 16% on Pt, 5% on Zn", "2.13: empty, 67% on S, 32% on Pt", "2.48: empty, 61% on S, 39% on Pt", "2.54: empty, 65% on S, 34% on Pt", "2.60: empty, 65% on S, 33% on Pt"]}, "charge_correction_eV": 3.12, "nearest_atoms": ["Zn -0.28 -0.22 -1.05", "S 1.69 1.15 -0.50", "S 0.46 1.99 1.02", "S -1.47 -0.85 0.91", "S 0.38 -2.29 -1.62", "S -1.75 1.39 -1.69", "Pt -1.49 -2.93 -0.24", "Pt -3.27 0.19 -0.26", "S 2.50 -1.37 1.74", "Pt -1.40 3.19 -0.15", "S -3.29 -1.89 -1.45", "Pt 3.77 0.19 0.37", "Pt 2.01 -2.92 -0.02", "Pt 2.12 3.39 0.14"], "next_states_found": [{"higher_by_eV": {"HSE06": 1.15}, "net_spin_μB": 0, "structure": "One Zn lies 1.31 Å along the normal from a site of Pt, with 3 S at 2.31 Å. From it, that site's other neighbours are 3 S at 3.34 Å."}]}, {"charge": 1, "method": "HSE06", "net_spin_μB": 1, "structure": "One Zn lies 1.23 Å along the normal from a site of Pt, with 3 S at 2.28 Å. From it, that site's other neighbours are 3 S at 3.25 (×2) and 3.26 Å.", "largest_moments_μB": ["S 0.68", "S 0.68", "S -0.66", "S 0.08", "Pt 0.07", "Pt 0.07", "Pt 0.06"], "Bader_charges_e": ["Zn +0.93"], "one_electron_levels_in_the_gap_eV": {"HSE06": ["1.16: up, empty, 83% on S, 16% on Pt", "2.65: up, empty, 58% on S, 39% on Pt", "0.98: down, empty, 84% on S, 14% on Pt", "1.38: down, empty, 82% on S, 17% on Pt", "2.66: down, empty, 59% on S, 39% on Pt"], "r²SCAN+rVV10 with spin–orbit coupling": ["0.35: empty", "0.44: empty", "0.65: empty", "1.98 (×2): empty"]}, "charge_correction_eV": 0.83, "nearest_atoms": ["Zn 0.00 0.00 -1.32", "S -1.97 1.13 -1.45", "S 0.00 -2.27 -1.45", "S 1.97 1.14 -1.45", "S -1.83 -1.05 1.14", "S 1.84 -1.05 1.15", "S 0.00 2.12 1.16", "Pt -1.75 3.05 -0.04", "Pt 1.75 3.05 -0.04", "Pt 1.77 -3.04 -0.05", "Pt -1.78 -3.04 -0.05", "Pt 3.53 -0.01 -0.05", "Pt -3.53 -0.02 -0.05"], "next_states_found": [{"higher_by_eV": {"HSE06": 0.03}, "net_spin_μB": 3, "structure": "One Zn lies 1.18 Å along the normal from a site of Pt, with 3 S at 2.28 Å. From it, that site's other neighbours are 3 S at 3.16 and 3.21 (×2) Å."}, {"higher_by_eV": {"HSE06": 0.58}, "net_spin_μB": 1, "structure": "One Zn lies 0.94 Å along the normal and 0.71 Å sideways from a site of Pt, with 4 S at 2.24, 2.26, 2.38 and 2.47 Å and 1 Pt at 3.07 Å. From it, that site's other neighbours are 2 S at 3.12 and 4.12 Å. Of the host's atoms, these have drawn together: S–S from 3.53 to 2.11 Å and S–S from 3.19 to 2.12 Å. Of the host's atoms, these have drawn apart: Pt–S from 2.38 to 3.27 Å. The sheet bends by 0.3 Å across the cell."}]}, {"charge": 0, "method": "HSE06", "net_spin_μB": 2, "structure": "One Zn lies 0.74 Å along the normal and 0.05 Å sideways from a site of Pt, with 3 S at 2.33 Å. From it, that site's other neighbours are 3 S at 2.76 and 2.91 (×2) Å.", "largest_moments_μB": ["S 0.53", "S 0.52", "S 0.40", "Pt 0.06", "Pt 0.06", "Pt 0.05", "Pt 0.05"], "Bader_charges_e": ["Zn +0.93"], "one_electron_levels_in_the_gap_eV": {"HSE06": ["0.26: down, filled, 86% on S, 10% on Pt", "1.21: down, empty, 82% on S, 15% on Pt", "1.25: down, empty, 81% on S, 16% on Pt"], "r²SCAN+rVV10 with spin–orbit coupling": ["0.02: filled", "0.07: filled", "0.46 (×2): empty"]}, "nearest_atoms": ["Zn 0.00 0.00 -0.83", "S 1.71 -0.99 1.10", "S 1.92 1.17 -1.46", "S -0.05 -2.24 -1.47", "S -1.96 1.14 -1.40", "S -1.84 -1.03 1.17", "S -0.03 2.12 1.17", "Pt -3.55 0.02 -0.03", "Pt -1.79 3.07 -0.03", "Pt 3.47 0.03 -0.07", "Pt 1.71 -3.02 -0.08", "Pt 1.72 3.07 -0.05", "Pt -1.80 -3.02 -0.06"], "next_states_found": [{"higher_by_eV": {"HSE06": 0.04}, "net_spin_μB": 0, "structure": "One Zn lies 0.68 Å along the normal and 0.21 Å sideways from a site of Pt, with 4 S at 2.34 (×2), 2.36 and 2.49 Å. From it, that site's other neighbours are 2 S at 3.04 Å. Its moments are opposed (a broken-symmetry state), so this isn't a true gap between multiplets."}, {"higher_by_eV": {"HSE06": 0.7}, "net_spin_μB": 0, "structure": "One Zn lies 0.71 Å along the normal from a site of Pt, with 3 S at 2.33 and 2.36 (×2) Å. From it, that site's other neighbours are 3 S at 2.84 (×2) and 2.86 Å."}]}, {"charge": -1, "method": "HSE06", "net_spin_μB": 1, "structure": "One Zn lies 0.10 Å sideways from a site of Pt, with 6 S at 2.41 (×2), 2.47 (×2) and 2.55 (×2) Å.", "largest_moments_μB": ["S 0.30", "S 0.29", "S 0.12", "S 0.12"], "Bader_charges_e": ["Zn +0.98"], "one_electron_levels_in_the_gap_eV": {"HSE06": ["0.02: up, filled, 82% on S, 16% on Pt", "0.21: up, filled, 82% on S, 13% on Pt, 5% on Zn", "0.30: up, filled, 77% on S, 18% on Pt, 5% on Zn", "0.43: up, filled, 83% on S, 11% on Pt, 6% on Zn", "0.20: down, filled, 75% on S, 20% on Pt, 5% on Zn", "0.24: down, filled, 86% on S, 10% on Pt", "0.37: down, filled, 75% on S, 20% on Pt, 5% on Zn", "0.57: down, filled, 84% on S, 10% on Pt, 6% on Zn", "1.17: down, empty, 83% on S, 11% on Pt, 6% on Zn"], "r²SCAN+rVV10 with spin–orbit coupling": ["0.04: filled", "0.13 (×2): filled", "0.26: filled", "0.30: filled", "0.36: filled", "0.44: filled", "0.56: filled", "0.69: empty"]}, "charge_correction_eV": 0.82, "nearest_atoms": ["Zn 0.00 0.00 -0.01", "S 0.05 2.16 1.19", "S 1.84 1.13 -1.19", "S 0.06 -2.05 -1.26", "S -1.81 -0.97 1.25", "S 1.93 -1.02 1.32", "S -1.85 1.16 -1.32", "Pt -1.72 -2.98 0.00", "Pt 1.81 -2.98 0.01", "Pt -3.49 0.08 -0.01", "Pt 3.56 0.09 0.02", "Pt -1.71 3.13 -0.02", "Pt 1.82 3.16 0.00"]}, {"charge": -2, "method": "HSE06", "net_spin_μB": 0, "structure": "One Zn lies on a site of Pt, with 6 S at 2.51 Å.", "Bader_charges_e": ["Zn +1.00"], "one_electron_levels_in_the_gap_eV": {"HSE06": ["0.02 (×3): filled, 82% on S, 18% on Pt", "0.29: filled, 87% on S, 10% on Pt", "0.48 (×2): filled, 75% on S, 21% on Pt, 5% on Zn", "0.76 (×2): filled, 83% on S, 11% on Pt, 6% on Zn"], "r²SCAN+rVV10 with spin–orbit coupling": ["0.06 (×2): filled", "0.21 (×2): filled", "0.43 (×2): filled", "0.56 (×2): filled", "0.78 (×4): filled"]}, "charge_correction_eV": 3.31, "nearest_atoms": ["Zn 0.00 0.00 0.00", "S 1.87 1.08 -1.28", "S 0.00 -2.16 -1.28", "S -1.87 1.08 -1.28", "S -1.87 -1.08 1.28", "S 0.00 2.16 1.28", "S 1.87 -1.08 1.28", "Pt 1.76 -3.05 0.00", "Pt -1.76 -3.05 0.00", "Pt -1.76 3.06 0.00", "Pt 3.53 0.00 0.00", "Pt 1.76 3.06 0.00", "Pt -3.53 0.00 0.00"]}], "run_times": ["r²SCAN+rVV10 single point in our DFT code (36 atoms): 13 s on 4 vCPUs (AMD EPYC).", "r²SCAN+rVV10 rough relaxations of the search, up to eight in turn, in our DFT code, 16 runs (36 atoms): 48 to 989 s each on 4 vCPUs (AMD EPYC 9755, AMD EPYC 9845).", "relaxations with a learned potential, and not DFT (36 atoms): 11 s on one shared H100.", "r²SCAN+rVV10 single point in our DFT code, 7 runs (75 atoms): 23 to 134 s each on 16 vCPUs (AMD EPYC, AMD EPYC 9755).", "r²SCAN+rVV10 relaxation in our DFT code, 16 runs (75 atoms): 75 to 352 s each on 16 vCPUs (AMD EPYC 9755).", "HSE06 single point in our DFT code (75 atoms): 12 s on one H200.", "HSE06 relaxation in our DFT code, 17 runs (75 atoms): 10 to 34 s each on one H100.", "HSE06 search for a lower electronic state in our DFT code, 6 runs (75 atoms): 21 to 34 s each on one H100.", "r²SCAN+rVV10 search for a lower electronic state in our DFT code, 8 runs (75 atoms): 208 to 892 s each on 16 vCPUs (AMD EPYC 9755).", "screened hybrid single point in our DFT code (75 atoms): 20 s on one H200.", "screened hybrid single point with a search for a lower electronic state in our DFT code, 5 runs (75 atoms): 33 to 91 s each on one H100.", "rev-vdW-DF2 single point in our DFT code (75 atoms): 12 s on 16 vCPUs (AMD EPYC).", "rev-vdW-DF2 relaxation with a search for a lower electronic state in our DFT code, 5 runs (75 atoms): 50 to 196 s each on 16 vCPUs (AMD EPYC 9755).", "r²SCAN+rVV10 spin–orbit single point in our DFT code (75 atoms): 12 s on one H200.", "r²SCAN+rVV10 spin–orbit single point with a search for a lower electronic state in our DFT code, 5 runs (75 atoms): 15 to 26 s each on one H100."]}